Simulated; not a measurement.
{"formula": "Ni4AuGa", "space_group": "C2/m", "property": "magnetic ordering temperature, exchange couplings and magnons", "method": {"name": "r²SCAN linear response, with a classical Monte Carlo", "program": "The DFT code and UppASD 6.0.2"}, "notes": ["The spins are turned slightly, with all the electrons free to relax, and the energy is mapped on E = −Σ J e·e over pairs of unit vectors, so a positive J favours parallel spins.", "The Curie–Weiss temperature is much rougher than an ordering temperature, and can have the wrong sign where couplings compete.", "A coupling's neighbours are the number of such pairs that an atom of its first site has, on average.", "An element's sites are numbered as they come in the structure.", "The values leave out spin–orbit coupling."], "caution": "Some of these results are doubtful; see the notes after them.", "values": {"curie_temperature_K": 135, "mean_field_temperature_K": 184, "curie_weiss_temperature_K": 177, "model_keeps_the_order": true, "magnon_bandwidth_meV": 446, "spin_wave_stiffness_meV_Å2": 512, "exchange_stiffness_pJ_per_m": 4.5, "mean_spins_with_what_they_induce_μB": {"Ni1": 0.36, "Ni2": 0.44}, "chief_couplings": [{"pair": "Ni1–Ni1", "distance_Å": 2.48, "neighbours": 2, "J_meV": 9.3}, {"pair": "Ni1–Ni2", "distance_Å": 2.53, "neighbours": 1, "J_meV": 10.3}, {"pair": "Ni1–Ni2", "distance_Å": 2.53, "neighbours": 2, "J_meV": 6.3}, {"pair": "Ni1–Ni2", "distance_Å": 2.61, "neighbours": 1, "J_meV": 6.0}, {"pair": "Ni1–Ni2", "distance_Å": 2.74, "neighbours": 1, "J_meV": 4.6}, {"pair": "Ni1–Ni2", "distance_Å": 4.54, "neighbours": 2, "J_meV": -0.7}, {"pair": "Ni1–Ni2", "distance_Å": 4.54, "neighbours": 2, "J_meV": -0.2}, {"pair": "Ni2–Ni2", "distance_Å": 2.66, "neighbours": 2, "J_meV": 2.8}, {"pair": "Ni2–Ni2", "distance_Å": 3.57, "neighbours": 1, "J_meV": -2.1}, {"pair": "Ni2–Ni2", "distance_Å": 5.18, "neighbours": 2, "J_meV": 2.1}]}, "structure": {"cell": {"a": 8.112, "b": 3.59, "c": 5.261, "beta": 108.51}, "sites": [["Ni", "4i", 0.3256, 0, 0.6554], ["Ni", "4i", 0.3352, 0, 0.1805], ["Au", "2a", 0, 0, 0], ["Ga", "2c", 0, 0, 0.5]], "relaxed_in": "r²SCAN", "starting_structure": "a calculated one from the Alexandria database"}, "ground_state": {"method": "r²SCAN", "program": "dft", "energy_above_hull_meV_per_atom": 105, "magnetic_order": "ferromagnetic"}, "notes_on_the_results": {"notes": ["In this calculation it is a metal.", "All of one atom's couplings add up to: Ni1 +51.4, Ni2 +43.1 meV. The model fades them out between 12 and 24 Å, and each sum is of the faded ones, though the chief couplings are given whole.", "In the model this order is stable against every small turn, so no spiral, canting or other order lies lower.", "Moments this small change their size as they turn, which the model leaves out, so the temperatures may be wrong by a factor of two or more. Couplings that oppose this order cancel 39% of those that favour it. The Monte Carlo's figure is sensitive to errors in that share.", "The magnons are from linear spin-wave theory without anisotropy. Their stiffness is the geometric mean of three principal values that run from 350 to 730 meV Å². The higher magnons would be broadened by the electrons' spin flips. The model holds these small moments at a fixed size, so its magnons may be far off.", "The response is on a k-mesh of 1,536 points, with a smearing of 0.1 eV.", "A metal's distant couplings converge slowly. In our test on 142 metals of up to 16 atoms, by the force theorem, a k-mesh 1.5 times as fine, with the couplings faded out by 36 Å, changed the mean-field temperature by a median 1%. It changed those stiffnesses and magnon speeds that we would give as values by a median 3%, and one in ten by over 14%, and it reversed the order's stability against small turns in 9 of the metals.", "The remaining notes are on the crystal's structure and ground state.", "DFT often gives a metal weak moments that the real one lacks, so this one's may not be real."]}, "run_times": {"this_property": ["r²SCAN single point (6 atoms, 240 k-points, spin-polarised, light settings): 10 s on 4 vCPUs (Intel Xeon).", "r²SCAN single point with exchange couplings (6 atoms, 1,536 k-points, spin-polarised): 23 min on 16 vCPUs (Intel Xeon).", "UppASD, classical Heisenberg Monte Carlo temperature scan with the model's ground state and spin waves (4 spins and 6,404 couplings per cell, supercells of some thousands of spins): 14 min on 4 vCPUs (AMD EPYC).", "Together these used 6.9 vCPU-hours."]}}